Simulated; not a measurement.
{"formula": "Pd3P2S8", "space_group": "P-3m1", "property": "point defect", "of": {"defect": "Cl on S's site", "site": ["S", "2d", "1/3", "2/3", 0.5972]}, "method": {"name": "HSE06 supercell at one k-point, with the atoms held where r²SCAN+rVV10 left them after a search in PBEsol, and corrected for its size", "program": "VASP 6.6.1, with our DFT code for the band gap and the permittivities, and pydefect 0.10.1 for the correction", "known_error": "Twenty donors' levels were 0.13 eV from measured ones on average, but the eight deeper than 0.1 eV were 0.3 off and the worst 1.2."}, "notes": ["Only the nearest neighbours are listed, so longer bonds may be left out.", "In such a compound of Pd, HSE06's gap may be too wide as well as too narrow, and the levels' depths err with it.", "The remaining notes are on the crystal's structure and ground state.", "The gap in r²SCAN+rVV10 is typically 20 to 30% too narrow, by our tests."], "caution": "Some of these results are doubtful; see the notes after them.", "structure": {"cell": {"a": 6.882, "c": 7.242}, "sites": [["Pd", "3e", 0.5, 0, 0], ["P", "2d", "1/3", "2/3", 0.3333], ["S", "2d", "1/3", "2/3", 0.5972], ["S", "6i", 0.1794, 0.8206, 0.1872]], "relaxed_in": "r²SCAN+rVV10", "starting_structure": "a measured one from the Crystallography Open Database"}, "values": {"host_band_gap_eV": 2.6, "stable_charges": [1, -1], "further_charges_may_be_stable": true, "transition_levels": [{"charges": "+1/-1", "above_valence_band_eV": 2.01, "below_conduction_band_eV": 0.59}]}, "ground_state": {"method": "r²SCAN+rVV10", "program": "our DFT code", "energy_above_hull_meV_per_atom": 0, "magnetic_order": "none"}, "notes_on_the_results": {"notes": ["Charges from +1 to −1 were calculated, in a supercell of 52 atoms whose images lie 10.0 Å apart. There, at one mean-value k-point, away from Γ, VASP relaxed ten defect structures with PBEsol, and then, with r²SCAN+rVV10, the best at each charge that the defect held. A relaxation stops, often at its first step in the second functional, once it is predicted to gain under 4 meV more in the first or 8 meV in the second, and that gain is counted. One that runs out of steps may have up to 50 meV left. The size correction (after Kumagai and Oba) uses a static permittivity of 6.9 to 8.1 by axis. Of two sites it is on the one that is lowest at a charge of +1, by 0.95 eV in PBEsol. Its other charges were started only there, and on another site its levels may differ.", "VASP then ran HSE06 on four of the defect's structures and on the perfect cell, with the atoms held. Those are the states that were stable in r²SCAN or might become so, and the hybrid hasn't tested any other charge. The valence-band top is the perfect cell's highest level, moved by r²SCAN's step from its k-point to the true top, and the gap of 2.6 eV is HSE06's by our DFT code.", "As the Fermi level rises through the gap, the defect's charge goes from +1 to −1. (+1/−1) lies 2.01 eV above the valence-band top and 0.59 eV below the conduction-band bottom. It takes more than one electron at once, but there the charge 0 lies 0.01 eV higher, so near that a negative U isn't shown.", "Counting from the valence-band top, the study from r²SCAN+rVV10's energies, in the same gap, has (+1/−1) at 1.90 eV.", "At a charge of +1, it has 1 P at 1.99 Å, where S had 1 P at 1.91 Å. At a charge of −1, it has 1 P at 2.32 Å, where S had 1 P at 1.91 Å, and lies 0.9 Å off the site."]}, "run_times": {"this_property": ["Our DFT code, r²SCAN single point, 2 runs (13 atoms): 10 s (48 k-points) and 12 s (144 k-points) on 4 vCPUs (AMD EPYC).", "Our DFT code, r²SCAN single point with band energies, 3 runs (13 atoms): from 9 s (48 k-points, bands at 19 k-points) to 13 s (48 k-points, bands at 40 k-points) on 4 vCPUs (AMD EPYC), summing to 33 s.", "Our DFT code, HSE06 single point (13 atoms, 48 k-points): 34 s on 16 vCPUs (AMD EPYC).", "Our DFT code, r²SCAN DFPT Γ-point phonons, permittivity and Born charges with their ground state (13 atoms, 4×4×4 k-mesh, further k-points of its own for the field's response): 40 s on 16 vCPUs (AMD EPYC).", "pydefect, finite-size charge corrections, 14 runs: 2 to 3 s each on 4 vCPUs, summing to 30 s.", "Its runs, timed or not, include those on the perfect crystal, and the semilocal search for the defect's structures."]}}